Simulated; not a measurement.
{"series": "XPS lines: A vacancy of O (4-fold in the interior), in a stack of orthorhombic Hf₀.₅Zr₀.₅O₂ between W(001) electrodes with 6.0 more O per nm², by its depth", "what_changes": "its depth. The atom with the hole differs too, as each member says", "about": "These values are gathered from the members' own records, and the series may have further members that aren't given here. A pair of members is compared in the methods that have both. The methods disagree on it if two put it in opposite orders, each by more than any stated margin, and it's otherwise too close to tell if one is within that margin. Signs are counted likewise. A percentage is null where the mean size is within the margin. Agreement between methods doesn't show that they're right.", "quantities": [{"quantity": "the change that the defect makes in an atom's O 1s binding energy, in eV", "methods_and_checks": ["XPS binding energies by ΔSCF in VASP 6.6.1, with plane waves to 420 eV and PAW potentials, in the meta-GGA r²SCAN, the meta-GGA LAK and the GGA PBEsol, each self-consistent. A binding energy is the total energy with one core electron taken from one atom, less the ground state's, with the atoms held. The valence electrons relax about the hole. The hole is spherical and has no spin, and the other core electrons are frozen, so there are no multiplets, spin–orbit splittings, satellites or widths. The structures were relaxed beforehand in our DFT code's r²SCAN. The runs have the one k-point (¼, ¼, 0), 0.2 eV of Gaussian smearing and no spin. The electron goes to the Fermi level, so the cell stays neutral. The hole's periodic images are removed by this study's own model of a Gaussian charge between grounded plates, with the oxide's calculated optical permittivity. The metal's electrons screen the hole, partly on its own atom, whose gain is counted in the bands within about 1 eV of the Fermi level. Holes are made only in the metal and within about 5.5 Å of it, since in so small a cell a further one and its images can pull the oxide's conduction band down to the Fermi level. The defect has the lowest form that a search found near its site, from starts that were built by rule or proposed by learned potentials. It's named as it was built, and its bonds show what it became. Only a few of the added and near atoms have a hole. Most near ones were picked for a bond to an added atom or for the largest change of their potential in our DFT code, so they aren't typical. The Fermi level sets its charge. Its own images are removed by that model too, with the static permittivity and a charge that is fitted to the far atoms' levels. Each binding energy is calculated as a difference from the same line in a gas, and put on an absolute scale by the measured O 1s at 539.9 eV in H₂O (as given in Huang, J. Chem. Theory Comput., 20, 7990, 2024). A shift uses no measured value. Against measurements, this study's HSE06 values (r²SCAN's at metals) were off on average by 0.32 eV (28.4%) in 55 shifts of atoms at interfaces or defects (with the right sign in 50 of the 51 of 0.3 eV or more), 0.33 eV (12.1%) in 16 shifts between layers (with the right sign in 16 of the 16 of 0.3 eV or more) and 0.42 eV (42% of a typical shift of 1 eV) in 38 lines counted from another element's or from a metal's Fermi level. Our marks are 25% with nine right signs in ten for each of the first two groups, and 0.5 eV for the third. By those, the first misses. Without GeO₂'s values, whose miss led us to change Ge's PAW file, the first group was 0.29 eV (26.6%) off, and the first misses. 49 more measured values have no calculated one. A measured peak's assignment to a bonding is itself often inferred, and some were measured on another shell, as Ga's and Ge's 3d. Of the shifts in the first two groups, O's 12 were 0.50 eV (32.1%) off. As a test of the frozen core, HSE06's shifts between gas molecules were set against all-electron ΔSCF in PySCF: O 1s was, on average over 15 shifts, 0.02 eV (1%) off. Each value is one atom's, in one small model, and atoms of one bonding differ by a few tenths of an eV in a glass. The core is frozen but for the hole."], "members": [{"member": "a vacancy of O (built at O83), 2.1 Å into the orthorhombic Hf₀.₅Zr₀.₅O₂ from the electrode's outer plane at interface 1: O114, 2.3 Å from the defect's centre, with bonds to two Hf and two Zr", "r²SCAN": 0.54, "LAK": 0.55, "PBEsol": 0.48}, {"member": "a vacancy of O (built at O83), 2.1 Å into the orthorhombic Hf₀.₅Zr₀.₅O₂ from the electrode's outer plane at interface 1: O85, 1.8 Å from the defect's centre, with bonds to two Zr and one W", "r²SCAN": 0.41, "LAK": 0.46, "PBEsol": 0.3}, {"member": "a vacancy of O (built at O250), 1.4 Å outside the electrode's outer plane at interface 2: O271, 2.6 Å from the defect's centre, with bonds to two Hf and two W", "note": "With the defect, the defect has rebonded, and left the site at which it was built; O273 lies 2.6 Å from its own site in the clean stack; O273 has moved onto the site of O250.", "r²SCAN": 0.72, "LAK": 0.69, "PBEsol": 0.73}, {"member": "a vacancy of O (built at O250), 1.4 Å outside the electrode's outer plane at interface 2: O273, 0.1 Å from the defect's centre, with bonds to two W and one Hf", "note": "With the defect, the defect has rebonded, and left the site at which it was built; O273 lies 2.6 Å from its own site in the clean stack; O273 has moved onto the site of O250.", "r²SCAN": 0.54, "LAK": 0.56, "PBEsol": 0.49}], "agreement": {"margin": 0.1, "all methods": {"on_each_member's_sign": {"agree": 4, "disagree": 0}, "on_each_pair's_order": {"agree": 3, "disagree": 0, "too_close_to_tell": 3}}, "LAK against r²SCAN": {"on_each_member's_sign": {"agree": 4, "disagree": 0}, "on_each_pair's_order": {"agree": 3, "disagree": 0, "too_close_to_tell": 3}, "mean_difference": 0.0125, "mean_absolute_difference_as_percent_of_the_mean_size": 5.0, "mean_absolute_difference_in_changes_between_members_as_percent_of_their_mean_size": 26.9}, "PBEsol against r²SCAN": {"on_each_member's_sign": {"agree": 4, "disagree": 0}, "on_each_pair's_order": {"agree": 5, "disagree": 0, "too_close_to_tell": 1}, "mean_difference": -0.0525, "mean_absolute_difference_as_percent_of_the_mean_size": 10.4, "mean_absolute_difference_in_changes_between_members_as_percent_of_their_mean_size": 39.8}}}, {"quantity": "the change that the defect makes in an atom's W 4f binding energy, in eV", "methods_and_checks": ["XPS binding energies by ΔSCF in VASP 6.6.1, with plane waves to 420 eV and PAW potentials, in the meta-GGA r²SCAN, the meta-GGA LAK and the GGA PBEsol, each self-consistent. A binding energy is the total energy with one core electron taken from one atom, less the ground state's, with the atoms held. The valence electrons relax about the hole. The hole is spherical and has no spin, and the other core electrons are frozen, so there are no multiplets, spin–orbit splittings, satellites or widths. The structures were relaxed beforehand in our DFT code's r²SCAN. The runs have the one k-point (¼, ¼, 0), 0.2 eV of Gaussian smearing and no spin. The electron goes to the Fermi level, so the cell stays neutral. The hole's periodic images are removed by this study's own model of a Gaussian charge between grounded plates, with the oxide's calculated optical permittivity. The metal's electrons screen the hole, partly on its own atom, whose gain is counted in the bands within about 1 eV of the Fermi level. Holes are made only in the metal and within about 5.5 Å of it, since in so small a cell a further one and its images can pull the oxide's conduction band down to the Fermi level. The defect has the lowest form that a search found near its site, from starts that were built by rule or proposed by learned potentials. It's named as it was built, and its bonds show what it became. Only a few of the added and near atoms have a hole. Most near ones were picked for a bond to an added atom or for the largest change of their potential in our DFT code, so they aren't typical. The Fermi level sets its charge. Its own images are removed by that model too, with the static permittivity and a charge that is fitted to the far atoms' levels. Each binding energy is calculated as a difference from the same line in a gas, and put on an absolute scale by the measured W 4f₇/₂ at 37.92 eV in W(CO)₆ (as given in Chen, Lawrence Berkeley Laboratory preprint LBL-11443, 1980). A shift uses no measured value. Against measurements, this study's HSE06 values (r²SCAN's at metals) were off on average by 0.32 eV (28.4%) in 55 shifts of atoms at interfaces or defects (with the right sign in 50 of the 51 of 0.3 eV or more), 0.33 eV (12.1%) in 16 shifts between layers (with the right sign in 16 of the 16 of 0.3 eV or more) and 0.42 eV (42% of a typical shift of 1 eV) in 38 lines counted from another element's or from a metal's Fermi level. Our marks are 25% with nine right signs in ten for each of the first two groups, and 0.5 eV for the third. By those, the first misses. Without GeO₂'s values, whose miss led us to change Ge's PAW file, the first group was 0.29 eV (26.6%) off, and the first misses. 49 more measured values have no calculated one. A measured peak's assignment to a bonding is itself often inferred, and some were measured on another shell, as Ga's and Ge's 3d. Of the shifts in the first two groups, W's 3 were 0.08 eV (22%) off, too small. As a test of the frozen core, HSE06's shifts between gas molecules were set against all-electron ΔSCF in PySCF: W 4f was, in one shift, 0.20 eV (5%) too large. Each value is one atom's, in one small model, and atoms of one bonding differ by a few tenths of an eV in a glass. The core is frozen but for the hole."], "members": [{"member": "a vacancy of O (built at O83), 2.1 Å into the orthorhombic Hf₀.₅Zr₀.₅O₂ from the electrode's outer plane at interface 1: W67, 2.4 Å from the defect's centre, with bonds to eight W and two O", "r²SCAN": -0.17, "LAK": -0.17, "PBEsol": -0.18}, {"member": "a vacancy of O (built at O250), 1.4 Å outside the electrode's outer plane at interface 2: W5, 2.1 Å from the defect's centre, with bonds to six W and two O", "note": "With the defect, the defect has rebonded, and left the site at which it was built; O273 lies 2.6 Å from its own site in the clean stack; O273 has moved onto the site of O250.", "r²SCAN": -0.11, "LAK": -0.13, "PBEsol": -0.08}], "agreement": {"margin": 0.1, "all methods": {"on_each_member's_sign": {"agree": 1, "disagree": 0, "too_close_to_tell": 1}, "on_each_pair's_order": {"agree": 0, "disagree": 0, "too_close_to_tell": 1}}, "LAK against r²SCAN": {"on_each_member's_sign": {"agree": 2, "disagree": 0}, "on_each_pair's_order": {"agree": 0, "disagree": 0, "too_close_to_tell": 1}, "mean_difference": -0.01, "mean_absolute_difference_as_percent_of_the_mean_size": 7.1, "mean_absolute_difference_in_changes_between_members_as_percent_of_their_mean_size": null}, "PBEsol against r²SCAN": {"on_each_member's_sign": {"agree": 1, "disagree": 0, "too_close_to_tell": 1}, "on_each_pair's_order": {"agree": 0, "disagree": 0, "too_close_to_tell": 1}, "mean_difference": 0.01, "mean_absolute_difference_as_percent_of_the_mean_size": 14.3, "mean_absolute_difference_in_changes_between_members_as_percent_of_their_mean_size": null}}}]}